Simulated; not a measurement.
{"formula": "Y11Rh4Zn9", "space_group": "Cmmm", "property": "electric field gradients and quadrupole couplings", "method": {"name": "r²SCAN", "program": "dft", "known_error": "In our tests on 74 crystals, 83 quadrupole couplings of various elements lay typically 10% from the measured ones, and within 25% four times in five, though small ones can be far off."}, "notes": ["The gradients are for atoms at rest. Vzz is the tensor's principal value of largest size. A coupling is the size of eQVzz/h, for the isotope's tabulated quadrupole moment Q (Stone, IAEA, INDC(NDS)-0833, 2021). A site's number counts its element's sites in the structure's order."], "caution": "Some of these results are doubtful; see the notes after them.", "structure": {"cell": {"a": 13.753, "b": 20.434, "c": 3.666}, "sites": [["Y", "2a", 0, 0, 0], ["Y", "4g", 0.2808, 0, 0], ["Y", "4i", 0, 0.1713, 0], ["Y", "4i", 0, 0.3651, 0], ["Y", "8p", 0.2469, 0.1685, 0], ["Rh", "8q", 0.1426, 0.4089, 0.5], ["Zn", "2c", 0.5, 0, 0.5], ["Zn", "8q", 0.1058, 0.2651, 0.5], ["Zn", "8q", 0.1346, 0.0762, 0.5]], "relaxed_in": "r²SCAN", "starting_structure": "a calculated one from the Alexandria database"}, "values": {"sites": {"Y1": {"Vzz_1e21_V_per_m2": 4.51, "asymmetry": 0.39}, "Y2": {"Vzz_1e21_V_per_m2": -3.17, "asymmetry": 0.64}, "Y3": {"Vzz_1e21_V_per_m2": 3.74, "asymmetry": 0.08}, "Y4": {"Vzz_1e21_V_per_m2": -3.74, "asymmetry": 0.69}, "Y5": {"Vzz_1e21_V_per_m2": 3.83, "asymmetry": 0.69}, "Rh": {"Vzz_1e21_V_per_m2": 7.39, "asymmetry": 0.85}, "Zn1": {"Vzz_1e21_V_per_m2": 7.94, "asymmetry": 0.04, "Vzz_axis": "along c", "isotope": "67Zn", "quadrupole_coupling_size_MHz": 23.4, "highest_NQR_line_MHz": 7.02}, "Zn2": {"Vzz_1e21_V_per_m2": 1.62, "asymmetry": 0.75, "Vzz_axis": "along c", "isotope": "67Zn", "quadrupole_coupling_size_MHz": 4.78, "highest_NQR_line_MHz": 1.32}, "Zn3": {"Vzz_1e21_V_per_m2": 0.35, "asymmetry": 0.72, "Vzz_axis": "along c", "isotope": "67Zn", "quadrupole_coupling_size_MHz": 1.04, "highest_NQR_line_MHz": 0.287}}}, "ground_state": {"method": "r²SCAN", "program": "dft", "energy_above_hull_meV_per_atom": 27, "magnetic_order": "none"}, "notes_on_the_results": {"notes": ["At Zn3, a coarser mesh of k-points changes the gradient by 12%.", "At Y1, Y2, Y3, Y4, Y5 and Rh, a coarser mesh of k-points may change the gradient by up to a quarter, or by 0.04 × 10²¹ V/m² where it is small.", "Where the asymmetry is near 1, Vzz's sign and axis say little."]}, "run_times": {"this_property": ["r²SCAN single point with electric field gradients, 2 runs (24 atoms): 19 s (168 k-points) and 34 s (432 k-points) on 16 vCPUs (AMD EPYC)."]}}